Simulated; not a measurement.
{"formula": "HgZnTe2", "space_group": "Cm", "property": "dielectric response", "method": {"name": "r²SCAN perturbation theory for the field, and r²SCAN+rVV10 finite displacements for the vibrations, at 0 K", "program": "dft", "known_error": "In our tests against measurements, in r²SCAN, electronic permittivities of main-group and closed-shell compounds were typically 4% too high (65 crystals), and static ones under 20 were 4% off (85, mostly measured at room temperature)."}, "notes": ["In our tests on crystals that have gaps under 1.5 eV and no Pb or Bi, the electronic permittivity was up to 40% off.", "The indices and the reflectance, at normal incidence, hold well below the gap and above the vibrations, and the polarisability is by Clausius and Mossotti's relation. A single permittivity is a mean over directions, and the single index and the reflectance follow from the mean electronic permittivity. The principal indices are listed lowest first, and the birefringence is their spread.", "Tensors have x along a and y in the plane of a and b, and a Born tensor is that of the atom at its site's listed position, with a row for each direction of the field. An element's sites are numbered in the structure's order.", "The listed frequencies are harmonic, at Γ and transverse, with each degenerate set given once. Stability away from Γ wasn't calculated.", "The static permittivity is for a cell that keeps its shape, so it leaves out any part from a piezoelectric strain.", "The remaining notes are on the crystal's structure and ground state.", "The ground state's two gaps alone don't show whether spin–orbit coupling has inverted the bands.", "Without spin–orbit coupling, a narrow gap in r²SCAN+rVV10 of a compound of Sb, Te, Hg or Tl can be too wide as well as too narrow.", "With spin–orbit coupling a gap in r²SCAN+rVV10 is usually too narrow, unless the bands are inverted, so it needn't be nearer the real one than the gap without."], "caution": "Some of these results are doubtful; see the notes after them.", "structure": {"cell": {"a": 14.747, "b": 4.436, "c": 7.739, "beta": 99.67}, "sites": [["Hg", "2a", 0, 0, 0], ["Hg", "2a", 0.2449, 0, 0.7335], ["Zn", "2a", 0.4938, 0, 0.4837], ["Zn", "2a", 0.7486, 0, 0.2426], ["Te", "2a", 0.194, 0, 0.0683], ["Te", "2a", 0.4384, 0, 0.7892], ["Te", "2a", 0.6747, 0, 0.5302], ["Te", "2a", 0.9301, 0, 0.3169]], "relaxed_in": "r²SCAN+rVV10", "starting_structure": "a calculated one from the Alexandria database"}, "values": {"static_permittivity": 15.6, "electronic_permittivity": 10.4, "ionic_permittivity": 5.2, "refractive_index": 3.23, "principal_refractive_indices": [3.198, 3.24, 3.248], "birefringence": 0.05, "reflectance_below_the_gap": 0.278, "electronic_polarisability_Å3_per_formula_unit": 22.6, "static_permittivity_tensor": [[15.5, 0, -0.3], [0, 16.5, 0], [-0.3, 0, 14.9]], "electronic_permittivity_tensor": [[10.3, 0, -0.1], [0, 10.5, 0], [-0.1, 0, 10.5]], "born_charges_e": [{"site": "Hg1", "mean": 2.76, "tensor": [[2.71, 0, 0.17], [0, 2.8, 0], [-0.11, 0, 2.78]]}, {"site": "Hg2", "mean": 2.76, "tensor": [[2.74, 0, -0.19], [0, 2.76, 0], [0.14, 0, 2.79]]}, {"site": "Zn1", "mean": 2.11, "tensor": [[2.15, 0, -0.24], [0, 2.03, 0], [0.07, 0, 2.14]]}, {"site": "Zn2", "mean": 2.11, "tensor": [[2.1, 0, 0.19], [0, 2.16, 0], [-0.19, 0, 2.06]]}, {"site": "Te1", "mean": -2.37, "tensor": [[-2.31, 0, -0.02], [0, -2.41, 0], [-0.04, 0, -2.4]]}, {"site": "Te2", "mean": -2.5, "tensor": [[-2.38, 0, 0.04], [0, -2.47, 0], [0.11, 0, -2.66]]}, {"site": "Te3", "mean": -2.49, "tensor": [[-2.56, 0, 0.1], [0, -2.48, 0], [0.02, 0, -2.44]]}, {"site": "Te4", "mean": -2.37, "tensor": [[-2.45, 0, -0.05], [0, -2.4, 0], [0, 0, -2.26]]}], "infrared_active_frequencies_cm-1": [18, 25, 31, 42, 44, 46, 93, 104, 118, 122, 127, 127, 131, 134, 145, 169, 170, 173, 173, 178, 182], "permittivity_that_each_adds": [0.0, 0.06, 0.73, 0.15, 0.0, 0.48, 0.38, 0.09, 0.05, 0.81, 0.0, 0.41, 0.13, 0.52, 0.0, 0.18, 0.42, 0.27, 0.1, 0.05, 0.34], "other_optical_frequencies_cm-1": [], "highest_polar_longitudinal_frequency_cm-1": 193}, "ground_state": {"method": "r²SCAN+rVV10", "program": "dft", "energy_above_hull_meV_per_atom": 8, "magnetic_order": "none"}, "notes_on_the_results": {"notes": ["The least direct gap is only 0.51 eV in r²SCAN+rVV10, whose gaps are usually too narrow, so the electronic permittivity and the figures that grow with it may be too large. In our tests r²SCAN's ε∞ was 7% above measurement in GaAs, but 29% in Cu₂O, whose band edge has d states.", "Of the 5.20 that the ions add to the mean permittivity, 0.81 comes from the vibration at 122 cm⁻¹ (kinetic energy 71% Te and 26% Hg), 0.73 from that at 31 cm⁻¹ (41% Te, 35% Hg and 24% Zn) and 0.52 from that at 134 cm⁻¹ (79% Te and 14% Hg). The polar vibrations' mean frequency, weighted by what each adds and taken over inverse squares, is 62 cm⁻¹. That leaves out those under 31 cm⁻¹, which together add only 0.07.", "The lowest optical vibration's kinetic energy is 74% Hg and 26% Te, and the highest one's 58% Zn and 42% Te.", "The lowest frequency is too near zero to tell whether the crystal would distort, since for such a vibration a real one under 20 cm⁻¹ can't be told from an imaginary one.", "Spin–orbit coupling may invert the bands, and these values, which leave it out, could then be far off."]}, "run_times": {"this_property": ["r²SCAN+rVV10 finite-difference Γ-point phonons with their ground state (8 atoms, 160 k-points): 2.0 min on 16 vCPUs (AMD EPYC).", "r²SCAN DFPT permittivity and Born charges with their ground state (8 atoms, 160 k-points, further k-points of its own for the field's response): 2.3 min on 16 vCPUs (AMD EPYC).", "Together these used 68 vCPU-minutes."]}}